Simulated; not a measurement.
{"formula": "K5YbMo4O16", "space_group": "C2/c", "property": "refractive index and optical absorption", "method": {"name": "r²SCAN by independent particles, moved to HSE06's gap, without excitons, local fields, phonons or spin–orbit coupling", "program": "dft", "known_error": "We have no test on compounds of ytterbium, and in our tests on 54 other crystals with direct gaps over 1.2 eV, it missed the refractive index measured below the gap by 3% on average."}, "notes": ["Spin–orbit coupling, which is left out, splits a partly filled f shell, and may change the gap and this spectrum markedly.", "The onsets share the error of HSE06's gap. We have no test on such magnets, and in our tests on 44 magnetic insulators of 3d metals HSE06 missed the measured gap by 0.7 eV on average.", "Coordinates of k are in the reciprocal axes of the conventional cell.", "The remaining notes are on the crystal's structure and ground state.", "r²SCAN binds trivalent Yb too weakly, by about 0.6 eV for each Yb atom beyond its usual error, and divalent YbCl₂ by 0.4, in our tests against measurement. It also puts Yb's filled 4f levels too high, which narrows the gap of a compound of divalent Yb or closes it.", "Beside the open 4f shell of trivalent Ce, Eu or Yb, the gap in r²SCAN usually opens at the 4f levels, and was 4 to 8 times too narrow in our tests on five oxides.", "With spin–orbit coupling a gap in r²SCAN is usually too narrow, so it needn't be nearer the real one than the gap without.", "r²SCAN can choose the wrong magnetic order, or give one to a crystal that really has none."], "caution": "Some of these results are doubtful; see the notes after them.", "values": {"refractive_index_at_long_wavelengths": 1.71, "electronic_permittivity": 2.94, "refractive_index_at_589_nm": 1.73, "refractive_index_at_589_nm_by_polarisation": {"nearly perpendicular to the ab plane": 1.72, "along b": 1.73, "at 9° from a": 1.75}, "birefringence_at_long_wavelengths": 0.032, "birefringence_at_589_nm": 0.033, "abbe_number": 61, "onset_of_direct_absorption_at_1_per_μm_eV": 4.97, "onset_above_band_gap_eV": 0.3, "onset_of_direct_absorption_at_10_per_μm_eV": 8.34, "direct_absorption_at_589_nm_per_μm": 0, "efficiency_of_an_ideal_solar_cell_0.5_μm_thick_by_direct_absorption_percent": 0.0}, "structure": {"cell": {"a": 14.778, "b": 12.116, "c": 10.572, "beta": 114.32}, "sites": [["K", "4e", 0, 0.1075, 0.25], ["K", "8f", 0.2058, 0.3718, 0.5675], ["K", "8f", 0.2169, 0.0997, 0.063], ["Yb", "4e", 0, 0.6157, 0.25], ["Mo", "8f", 0.0903, 0.3646, 0.1375], ["Mo", "8f", 0.104, 0.1334, 0.6561], ["O", "8f", 0.0207, 0.0957, 0.9223], ["O", "8f", 0.0277, 0.3151, 0.4005], ["O", "8f", 0.1085, 0.4896, 0.2374], ["O", "8f", 0.0985, 0.3971, 0.9761], ["O", "8f", 0.1095, 0.2702, 0.7315], ["O", "8f", 0.1546, 0.1303, 0.5322], ["O", "8f", 0.1691, 0.0338, 0.7833], ["O", "8f", 0.1744, 0.2601, 0.2241]], "relaxed_in": "r²SCAN", "starting_structure": "a measured one from the Crystallography Open Database"}, "ground_state": {"method": "r²SCAN", "program": "dft", "energy_above_hull_meV_per_atom": 0, "magnetic_order": "ferromagnetic", "kind_of_order_is_decided_in_this_method": false}, "notes_on_the_results": {"notes": ["The shift to HSE06's gap, of 3.66 eV, is probably set by d or f levels. It would then be false for the other transitions, and this spectrum far from the real one.", "Every transition is moved up by 3.66 eV, which makes the least direct gap 4.68 eV, as in HSE06. That is also its band gap, to within 0.02 eV.", "The transition across r²SCAN's least direct gap, at the zone-boundary point k = (1, 0, 0), is forbidden or nearly so: its Kane energy 2|p|²/m is under 0.01 eV. No transition at that point up to 3.0 eV higher has a mean Kane energy of 1 eV.", "Some polarisation reaches 1 per μm at 4.95 eV, and each has done so by 5.14 eV. But they don't all reach it at once until 8.01 eV.", "Up to 12 eV, the mean ε₂, smoothed by 0.1 eV, has peaks of 0.11 at 5.5 eV and 6.7 at 8.9 eV.", "The shift exceeds the gap that it corrects, so the strength of the absorption near the edge is uncertain. Where that absorption is strong, the index is uncertain too, even at long wavelengths. In a magnet one shift for all transitions is crude, and those within an ion's own shell, which colour many such crystals, are missing. r²SCAN misplaces the f levels of Yb, so the transitions from or to them are unreliable.", "The remaining notes are on the crystal's structure and ground state.", "The magnetic order is undecided, since the lowest states are too close to rank with confidence.", "The ground state's band edges weren't searched for again with spin–orbit coupling, so its gap with that may be too wide."]}, "run_times": {"this_property": ["HSE06 single point with band energies (52 atoms, 9 k-points, bands at 5 k-points, spin-polarised): 13 min on 32 vCPUs (AMD EPYC).", "r²SCAN single point with independent-particle optics, 2 runs (52 atoms, 48 k-points, spin-polarised): 9.5 min (1 k-point for the optics, 119 empty bands) and 56 min (224 empty bands, k·p interpolation between the k-points) on 16 vCPUs (Intel Xeon).", "Together these used 24 vCPU-hours."]}}